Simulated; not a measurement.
{"material": "amorphous SiO₂/largely crystalline HfO₂ with an oxide layer of 75% C and 25% Dy", "family": "dipole layers between amorphous silica and largely crystalline hafnia", "design": {"dopant": "Dy", "codopant": "C", "share": 75}, "added_cations_1e14_per_cm2": {"C": 5.44, "Dy": 1.81}, "method": "Learned potentials made this structure. NEP89 quenched the two films, and PET-MAD relaxed them, and then, with every mass set to 25 u, melted the middle of the stack at 5000 K, held it at 3200 K for 4.5 ps, cooled it to 1400 K in 9 ps and then to 100 K, and relaxed it. r²SCAN in our DFT code at 500 eV (PAW, Γ point, dipole correction) then relaxed it for up to 12 steps, towards 0.12 eV/Å. Atoms tagged 0 stayed where the potentials put them, and those tagged 2 moved as one body. The undoped stacks' and crystalline oxides' values were calculated beforehand in our DFT code, with the same PAW files. A threshold shift is the vacuum step of a blank, which is the same stack with a layer of HfO₂, less this stack's. The learned potential is poor for open 4f shells, so it melted Y in place of Dy, and only the DFT relaxation tells the two apart. There Dy is trivalent, with its 4f electrons held in the core, so their levels are left out of the gap. In trials with C alone, no chain of bonds joined the silica to the hafnia in 12 of 16 cells. The shift of such a cell is that of two separate faces with the oxide between them, and not of a bonded gate stack. About half of the carbon was free CO₂.", "check_against_measurements": "This method missed its check: for six elements, differences between mean shifts were 0.32 V off, where 0.25 was allowed and predicting no change gives 0.44. That supports a large change's direction, and not its size. The other quantities are unchecked. No measured shift was compared for C. Measured with Dy alone, in other stacks: about −0.25 V from a 1 nm cap, of which an unknown share reached the interface (Van Elshocht et al., Journal of Vacuum Science and Technology B 27, 209, 2009).", "limits": "There is no silicon channel, gate metal or fixed charge, and the layer was put at the interface by hand. The potentials have no explicit long-range electrostatics. PET-MAD's energies favour large dipoles more than r²SCAN's do, so it probably exaggerates differences between layers. The slab's free faces can set its gap. The melt's height is fixed by an assumed volume for each oxide, which the added thickness mostly repeats.", "note": "This is one small glass. Its step scatters from glass to glass by 0.6 to 1.2 V, depending on the layer, so only the mean of many is a prediction. A state's shares are as our DFT code divides it among the atoms, and another division would give other shares.", "caution": "Some of these results are doubtful; see the notes after them.", "zero_of_the_shifts": "The blank only adds HfO₂ to HfO₂, which should shift nothing, yet its vacuum step lies 0.26 ± 0.05 V from that of the stack with no layer, for an unknown cause. So the zero of these shifts is unsure by about that much, and those from the blank were mostly more negative than the measured ones.", "r2SCAN": {"vacuum_step_hafnia_less_silica_eV": -3.173, "slab_gap_eV": 2.883, "highest_filled_state_shares": {"O": 0.94, "Si": 0.05, "Hf": 0.02, "C": 0.0, "Dy": 0.0}, "lowest_empty_state_shares": {"O": 0.4, "Si": 0.0, "Hf": 0.59, "C": 0.0, "Dy": 0.0}, "threshold_shift_V": 1.653, "largest_force_left_eV_per_angstrom": 0.359, "dopants": {"C": {"effective_coordination_number": 2.25, "oxygen_bond_angstrom": 1.197, "share_of_its_oxygens_on_Si": 0.0, "share_of_its_oxygens_on_Hf": 0.36}, "Dy": {"effective_coordination_number": 4.73, "oxygen_bond_angstrom": 2.241, "share_of_its_oxygens_on_Si": 0.0, "share_of_its_oxygens_on_Hf": 0.78}}, "Si_O_Si_bridges": 48, "oxygens_on_one_Si": 1, "O_O_bonds": 0}, "structure_from_the_learned_potentials": {"cell_angstrom": [10.5, 10.5, 30.0], "elements": "O Si O Si O O O Si O O Si Si O O Si Si O Si O Si O O O O O O Si O O Si Si O Si O O O O O O O O O Si O Si Si Si Si O O O O O O O O Si Si O O O O Si Si O O Si O O O O Si O O Hf O Hf O O O O O O O Hf Hf O Hf O O O O O O O O O O O Hf O Hf O O O Hf Hf O Hf O Hf O O O O Hf O O O O O Hf Hf Hf O Hf O Hf O O O O O Hf Hf O Hf Hf Hf O Hf O Hf O O C O O O O O C C C O Dy O O O C O O O O O Dy C", "tags": "10011010111001110001011000111001110010000001100101111000100010110011111012112111111111122212211122222221211122212221212122211111222121122221112211111111111111111111111", "positions_angstrom": [[6.158, 1.249, 12.207], [8.084, 5.656, 6.545], [2.458, 1.23, 7.741], [0.621, 1.589, 11.849], [4.099, 6.059, 9.843], [4.621, 7.228, 5.45], [2.548, 3.127, 9.768], [8.967, 0.831, 7.129], [4.178, 7.126, 12.189], [5.809, 8.028, 10.324], [2.956, 3.364, 11.319], [7.81, 8.662, 6.747], [7.625, 8.585, 8.38], [8.404, 6.772, 10.502], [3.186, 6.325, 11.157], [6.591, 9.165, 9.481], [8.011, 5.58, 8.174], [2.859, 3.557, 5.712], [8.404, 7.239, 6.218], [8.423, 6.696, 12.127], [5.014, 1.647, 7.188], [9.284, 7.875, 12.759], [9.858, 2.654, 11.935], [6.356, 9.006, 6.115], [0.539, 3.223, 7.91], [4.599, 8.04, 7.914], [6.003, 2.527, 11.224], [9.32, 4.364, 10.069], [6.822, 6.803, 12.522], [5.016, 5.669, 5.864], [3.93, 6.607, 8.34], [7.325, 10.064, 10.608], [1.239, 7.395, 9.181], [2.696, 4.914, 11.766], [9.648, 1.973, 6.181], [4.716, 5.544, 7.442], [0.878, 0.99, 10.342], [10.43, 6.488, 8.898], [6.643, 5.344, 5.78], [5.637, 10.237, 8.703], [2.336, 6.854, 8.098], [2.965, 3.714, 7.324], [6.07, 1.26, 8.335], [7.285, 3.465, 11.527], [5.658, 7.761, 11.925], [10.417, 3.417, 6.391], [4.815, 8.59, 6.384], [9.742, 9.546, 12.799], [9.85, 0.458, 8.424], [9.901, 9.513, 11.013], [8.259, 10.294, 13.043], [1.996, 2.413, 12.213], [1.88, 7.161, 10.68], [3.967, 4.629, 5.117], [7.546, 1.38, 7.688], [0.984, 8.976, 8.989], [6.928, 10.336, 12.163], [3.644, 0.997, 6.599], [3.87, 9.921, 6.169], [9.304, 4.615, 6.16], [4.547, 3.149, 11.568], [1.226, 3.705, 5.409], [9.049, 5.808, 9.388], [8.869, 3.87, 11.55], [8.76, 9.914, 6.342], [3.258, 1.998, 5.352], [0.09, 10.191, 9.703], [5.836, 9.207, 12.655], [5.985, 2.191, 9.64], [8.954, 5.191, 12.53], [0.325, 0.381, 12.862], [2.073, 2.758, 8.276], [8.353, 7.732, 21.135], [3.224, 9.082, 23.061], [8.42, 3.671, 19.413], [8.76, 10.483, 20.415], [1.472, 7.968, 23.346], [9.836, 5.35, 18.939], [1.544, 7.711, 21.189], [3.368, 4.834, 19.179], [10.229, 8.0, 19.423], [8.463, 5.141, 20.999], [4.812, 2.487, 21.141], [6.772, 6.918, 15.696], [1.522, 8.878, 19.216], [3.167, 6.288, 20.724], [4.926, 10.425, 21.008], [10.223, 0.055, 24.449], [8.471, 4.152, 24.875], [4.97, 4.152, 24.883], [8.353, 3.818, 17.436], [8.474, 1.346, 24.824], [1.475, 9.406, 24.873], [4.998, 7.706, 21.237], [6.687, 2.426, 19.345], [1.592, 2.41, 21.2], [10.222, 9.082, 23.06], [8.471, 9.404, 24.875], [4.972, 6.595, 24.826], [3.224, 5.302, 24.451], [10.219, 1.305, 22.865], [3.224, 0.051, 24.452], [1.469, 6.596, 24.818], [8.475, 2.37, 21.224], [1.468, 1.348, 24.822], [10.309, 1.287, 20.765], [10.169, 6.411, 20.738], [6.6, 7.595, 19.191], [6.723, 0.053, 24.452], [3.225, 3.832, 23.06], [8.471, 2.717, 23.349], [6.633, 10.112, 19.169], [6.718, 3.833, 23.062], [3.224, 1.305, 22.869], [4.973, 9.403, 24.879], [3.199, 1.102, 20.821], [6.717, 6.556, 22.87], [1.432, 10.453, 20.493], [6.72, 9.084, 23.059], [1.384, 7.479, 17.084], [10.222, 6.554, 22.865], [8.471, 7.968, 23.349], [6.721, 5.301, 24.453], [10.266, 8.811, 16.332], [5.0, 5.183, 21.051], [8.281, 8.825, 19.302], [6.695, 4.996, 19.125], [6.749, 6.262, 20.794], [1.475, 4.154, 24.875], [3.224, 6.555, 22.868], [4.976, 1.346, 24.828], [8.59, 8.334, 17.358], [8.474, 6.593, 24.819], [5.057, 3.815, 19.554], [5.025, 8.919, 19.65], [10.223, 3.83, 23.06], [4.972, 7.965, 23.35], [1.474, 2.716, 23.348], [10.223, 5.302, 24.448], [8.786, 2.302, 14.933], [6.82, 1.01, 20.698], [2.158, 7.428, 14.282], [4.971, 2.715, 23.352], [6.721, 1.307, 22.868], [1.356, 5.26, 20.705], [6.291, 7.966, 15.889], [3.945, 3.45, 15.17], [10.215, 6.497, 16.112], [0.75, 9.881, 17.698], [8.944, 0.487, 16.364], [3.329, 2.078, 18.886], [3.536, 0.997, 18.084], [0.858, 6.344, 16.74], [4.508, 3.519, 16.165], [3.5, 10.372, 18.835], [8.371, 5.824, 17.236], [10.191, 2.544, 19.24], [4.006, 6.649, 15.442], [5.1, 3.641, 17.168], [3.089, 7.042, 14.847], [5.801, 8.982, 16.099], [3.724, 1.044, 16.908], [1.366, 5.228, 16.973], [10.176, 9.249, 14.492], [3.307, 7.791, 19.253], [1.31, 4.05, 18.921], [8.871, 1.397, 15.632]]}, "structure_after_r2SCAN": {"cell_angstrom": [10.5, 10.5, 30.0], "elements": "O Si O Si O O O Si O O Si Si O O Si Si O Si O Si O O O O O O Si O O Si Si O Si O O O O O O O O O Si O Si Si Si Si O O O O O O O O Si Si O O O O Si Si O O Si O O O O Si O O Hf O Hf O O O O O O O Hf Hf O Hf O O O O O O O O O O O Hf O Hf O O O Hf Hf O Hf O Hf O O O O Hf O O O O O Hf Hf Hf O Hf O Hf O O O O O Hf Hf O Hf Hf Hf O Hf O Hf O O C O O O O O C C C O Dy O O O C O O O O O Dy C", "tags": "10011010111001110001011000111001110010000001100101111000100010110011111012112111111111122212211122222221211122212221212122211111222121122221112211111111111111111111111", "positions_angstrom": [[6.144, 1.237, 12.207], [8.084, 5.656, 6.545], [2.458, 1.23, 7.741], [0.618, 1.643, 11.804], [4.095, 6.062, 9.845], [4.621, 7.228, 5.45], [2.548, 3.14, 9.765], [8.967, 0.831, 7.129], [4.117, 7.174, 12.181], [5.784, 8.042, 10.324], [2.969, 3.374, 11.307], [7.81, 8.662, 6.747], [7.625, 8.585, 8.38], [8.356, 6.77, 10.476], [3.166, 6.334, 11.139], [6.583, 9.161, 9.471], [8.011, 5.58, 8.174], [2.859, 3.557, 5.712], [8.404, 7.239, 6.218], [8.339, 6.695, 12.091], [5.014, 1.647, 7.188], [9.128, 7.921, 12.706], [9.877, 2.716, 11.909], [6.356, 9.006, 6.115], [0.539, 3.223, 7.91], [4.599, 8.04, 7.914], [6.0, 2.518, 11.222], [9.309, 4.385, 10.068], [6.736, 6.739, 12.493], [5.016, 5.669, 5.864], [3.93, 6.607, 8.34], [7.331, 10.04, 10.612], [1.236, 7.395, 9.166], [2.717, 4.919, 11.769], [9.648, 1.973, 6.181], [4.716, 5.544, 7.442], [0.886, 1.007, 10.314], [10.43, 6.488, 8.898], [6.643, 5.344, 5.78], [5.637, 10.237, 8.703], [2.336, 6.854, 8.098], [2.965, 3.714, 7.324], [6.07, 1.26, 8.335], [7.281, 3.454, 11.539], [5.616, 7.763, 11.914], [10.417, 3.417, 6.391], [4.815, 8.59, 6.384], [9.738, 9.566, 12.669], [9.85, 0.458, 8.424], [9.916, 9.5, 10.963], [8.269, 10.326, 13.021], [2.001, 2.428, 12.198], [1.853, 7.156, 10.672], [3.967, 4.629, 5.117], [7.546, 1.38, 7.688], [0.984, 8.976, 8.989], [6.919, 10.327, 12.153], [3.644, 0.997, 6.599], [3.87, 9.921, 6.169], [9.304, 4.615, 6.16], [4.552, 3.15, 11.568], [1.226, 3.705, 5.409], [9.044, 5.82, 9.376], [8.849, 3.895, 11.538], [8.76, 9.914, 6.342], [3.258, 1.998, 5.352], [0.114, 10.206, 9.668], [5.854, 9.188, 12.672], [5.988, 2.18, 9.647], [8.903, 5.211, 12.533], [0.261, 0.45, 12.794], [2.073, 2.758, 8.276], [8.083, 7.79, 20.719], [2.952, 9.13, 22.631], [8.158, 3.726, 18.962], [8.497, 10.551, 19.985], [1.2, 8.016, 22.917], [9.526, 5.404, 18.499], [1.269, 7.757, 20.778], [3.111, 4.912, 18.767], [9.955, 8.051, 19.011], [8.188, 5.195, 20.591], [4.542, 2.548, 20.707], [6.166, 6.887, 15.708], [1.257, 8.931, 18.854], [2.906, 6.344, 20.296], [4.643, 10.477, 20.582], [9.95, 0.103, 24.02], [8.199, 4.2, 24.446], [4.698, 4.2, 24.453], [8.084, 3.837, 17.0], [8.202, 1.394, 24.395], [1.202, 9.454, 24.444], [4.731, 7.765, 20.807], [6.41, 2.487, 18.917], [1.318, 2.482, 20.776], [9.949, 9.13, 22.63], [8.199, 9.452, 24.446], [4.7, 6.643, 24.396], [2.951, 5.35, 24.022], [9.947, 1.353, 22.435], [2.952, 0.099, 24.022], [1.197, 6.644, 24.389], [8.202, 2.427, 20.799], [1.196, 1.396, 24.392], [10.039, 1.339, 20.339], [9.882, 6.447, 20.297], [6.329, 7.664, 18.787], [6.45, 0.101, 24.022], [2.952, 3.88, 22.631], [8.198, 2.765, 22.92], [6.37, 10.185, 18.764], [6.446, 3.881, 22.632], [2.952, 1.353, 22.44], [4.7, 9.451, 24.449], [2.927, 1.172, 20.39], [6.445, 6.604, 22.44], [1.168, 10.508, 20.132], [6.448, 9.132, 22.63], [1.152, 7.543, 16.766], [9.95, 6.602, 22.436], [8.199, 8.016, 22.92], [6.448, 5.349, 24.024], [10.039, 8.876, 16.042], [4.741, 5.232, 20.633], [8.005, 8.888, 18.879], [6.432, 5.065, 18.69], [6.479, 6.322, 20.366], [1.203, 4.202, 24.446], [2.951, 6.603, 22.438], [4.703, 1.394, 24.398], [8.272, 8.395, 16.956], [8.201, 6.641, 24.39], [4.795, 3.891, 19.122], [4.753, 8.988, 19.202], [9.951, 3.878, 22.63], [4.7, 8.013, 22.921], [1.202, 2.764, 22.918], [9.951, 5.35, 24.019], [8.438, 2.345, 14.502], [6.544, 1.079, 20.267], [1.703, 6.728, 13.827], [4.699, 2.763, 22.922], [6.448, 1.355, 22.438], [1.077, 5.324, 20.245], [5.58, 7.829, 16.053], [3.924, 3.339, 14.618], [9.968, 6.586, 15.788], [0.471, 9.991, 17.405], [8.809, 0.493, 15.844], [2.996, 2.172, 18.457], [3.214, 1.088, 17.655], [0.609, 6.42, 16.402], [4.353, 3.498, 15.668], [3.212, 10.471, 18.421], [8.099, 5.847, 16.746], [9.925, 2.602, 18.825], [3.621, 6.315, 15.056], [4.827, 3.7, 16.724], [2.672, 6.522, 14.417], [4.972, 8.746, 16.41], [3.395, 1.125, 16.479], [1.108, 5.296, 16.614], [10.364, 9.188, 14.246], [3.038, 7.856, 18.861], [1.066, 4.073, 18.491], [8.633, 1.407, 15.13]]}, "notes_on_the_results": {"known_limit": "Where our DFT code holds a lanthanide's 4f shell in the core, it uses pslibrary's PAW files with an added f projector. That projector was set by agreement with VASP, so a repeat in VASP isn't wholly independent. "}, "run_times": ["melt and quench of 2 cells with the learned potential PET-MAD, 64 runs (167 atoms): 2,157 to 5,094 s each on 4 vCPUs (AMD EPYC, Intel Xeon).", "r²SCAN relaxation in our DFT code, 122 runs (167 atoms): 182 to 1,385 s each on 16 vCPUs (AMD EPYC, Intel Xeon).", "HSE06 single point in our DFT code, 4 runs (167 atoms): 470 to 719 s each on 16 vCPUs (AMD EPYC).", "r²SCAN relaxation in our DFT code (167 atoms): 643 s on 16 vCPUs (AMD EPYC)."]}